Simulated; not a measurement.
{"formula": "LaNiRuB2", "space_group": "I-4m2", "property": "plasma frequency and Fermi velocity", "method": {"name": "r²SCAN", "program": "The DFT code and BoltzTraP2 26.3.1", "known_error": "In our tests on 28 metals, its plasma frequencies missed the measured ones by 13% in the median and were mostly too high, most of all in the magnets Fe and FeSn, at 1.7 and 2.6 times the measured."}, "notes": ["BoltzTraP2 interpolated the bands from 264 irreducible k-points. The sums over the Fermi surface are at 300 K, without spin–orbit coupling. The plasma frequency is Drude's, unscreened. All electrons are taken to have one mean free path λ, which isn't calculated. Correlations that make electrons heavier are left out."], "values": {"plasma_frequency_eV": 3.68, "rms_fermi_velocity_1e5_m_per_s": 4.42, "resistivity_times_mean_free_path_1e-16_ohm_m2": 16.6, "lowest_plasma_frequency_eV": 3.33, "highest_plasma_frequency_eV": 4.29, "resistivity_times_mean_free_path_along_best_axis_1e-16_ohm_m2": 12.3, "resistivity_times_mean_free_path_along_worst_axis_1e-16_ohm_m2": 20.2}, "structure": {"cell": {"a": 3.715, "c": 10.476}, "sites": [["La", "2a", 0, 0, 0], ["Ni", "2c", 0, 0.5, 0.25], ["Ru", "2d", 0, 0.5, 0.75], ["B", "4e", 0, 0, 0.3369]], "relaxed_in": "r²SCAN", "starting_structure": "a calculated one, made by putting other elements into a structure from the Materials Project or the Crystallography Open Database and relaxing it with the learned potential PET-OMat"}, "ground_state": {"method": "r²SCAN", "program": "dft", "energy_above_hull_meV_per_atom": 11, "magnetic_order": "none"}, "notes_on_the_results": {"notes": ["The plasma frequency is 3.33 eV in the ab plane and 4.29 along c, with a root mean square of 3.68. On their own k-mesh, these sums have 0.38 states per eV and atom at the Fermi level.", "The resistivity times λ is 20.2 × 10⁻¹⁶ Ω m² in the ab plane and 12.3 along c, with a harmonic mean of 16.6."]}, "run_times": {"this_property": ["r²SCAN single point with band energies, 3 runs (5 atoms, 800 k-points): from 12 s (bands at 100 k-points) to 23 s (bands at 320 k-points) on 4 vCPUs (AMD EPYC), summing to 48 s.", "BoltzTraP2, band interpolation and Boltzmann transport, 2 runs (5 atoms, 5 bands): 5 s (100 irreducible k-points) and 5 s (264 irreducible k-points) on 4 vCPUs (AMD EPYC).", "Together these used 3.9 vCPU-minutes."]}}